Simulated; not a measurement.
{"formula": "Ag3PTe4", "space_group": "Pmn2_1", "property": "spin–orbit splittings at the band edges", "method": {"name": "r²SCAN with spin–orbit coupling", "program": "dft", "known_error": "In our tests on 11 semiconductors with no atom heavier than tellurium, r²SCAN's split-off energies were typically 5% under the measured ones (in Carrier and Wei, arXiv:cond-mat/0403409), while its gaps are usually too narrow, and its spin splittings have had only one test against measurement (Sakano et al., arXiv:1205.3005)."}, "notes": ["The bands, and so the gap, were made self-consistent with spin–orbit coupling, with no atom moved.", "The remaining notes are on the crystal's structure and ground state.", "The ground state's two gaps alone don't show whether spin–orbit coupling has inverted the bands.", "r²SCAN+rVV10 puts Cu's and Ag's filled d levels too high, so such a compound's gap is typically 0.6 to 1.1 eV too narrow, and can close.", "With spin–orbit coupling a gap in r²SCAN+rVV10 is usually too narrow, unless the bands are inverted, so it needn't be nearer the real one than the gap without."], "caution": "Some of these results are doubtful; see the notes after them.", "values": {"r²SCAN_gap_without_the_coupling_eV": 0.18, "r²SCAN_gap_with_the_coupling_eV": 0.08, "valence_top_at": "Γ", "conduction_bottom_at": "Γ", "valence_spin_splitting_meV": 0, "valence_spin_splitting_coefficient_α_eV_Å": 0.56, "conduction_spin_splitting_meV": 0, "conduction_spin_splitting_coefficient_α_eV_Å": 0.53}, "structure": {"cell": {"a": 8.651, "b": 7.583, "c": 7.243}, "sites": [["Ag", "2a", 0, 0.1494, 0], ["Ag", "4b", 0.2335, 0.3052, 0.4507], ["P", "2a", 0, 0.819, 0.4723], ["Te", "2a", 0, 0.1173, 0.6102], ["Te", "2a", 0, 0.8065, 0.1286], ["Te", "4b", 0.2344, 0.6547, 0.5783]], "relaxed_in": "r²SCAN+rVV10", "starting_structure": "a calculated one from the Open Quantum Materials Database"}, "ground_state": {"method": "r²SCAN+rVV10", "program": "dft", "energy_above_hull_meV_per_atom": 83, "magnetic_order": "none"}, "notes_on_the_results": {"notes": ["In so narrow a gap the coupling may have inverted the bands, which this calculation doesn't check.", "r²SCAN's gap with the coupling, 0.08 eV, is well under HSE06's with spin–orbit coupling, 0.49, which can make the spin splittings many times too large.", "Without the coupling, neither edge is a threefold level that lies clear of the other bands, so no split-off energy is given.", "Spins at the valence edge: the band's two branches lie within 1 meV of each other. Near Γ they part by 2αk, with a linear coefficient α of 0.56 eV Å along [1 0 0], 0.15 along [0 1 0], and next to nothing at right angles to both. The spins keep mostly to one axis, along [0 1 0]. Their component along it makes up 96% of their squared length, with each direction of k weighted by its splitting squared. Rashba's pattern makes up 69% of the spins' squared length, with the same weights.", "Spins at the conduction edge: the band's two branches lie within 1 meV of each other. Near Γ they part by 2αk, with a linear coefficient α of 0.53 eV Å across [0 0 1] and next to nothing along it. The spins circle round the point at right angles to k, in Rashba's pattern. Their component along any one axis makes up at most 54% of their squared length, with each direction of k weighted by its splitting squared. Rashba's pattern makes up 100% of the spins' squared length, with the same weights."]}, "run_times": {"this_property": ["r²SCAN single point, 2 runs (16 atoms): 11 s (24 k-points) and 36 s (96 k-points) on 4 vCPUs (AMD EPYC).", "r²SCAN single point with band energies, 4 runs (16 atoms, 48 k-points): from 21 s (bands at 1 k-point) to 2.2 min (bands at 74 k-points) on 4 vCPUs, summing to 3.8 min.", "r²SCAN+SOC single point with band energies (16 atoms, 36 k-points, with a search for the band edges over many further k-points): 3.9 min on 16 vCPUs (AMD EPYC).", "Together these used 80 vCPU-minutes."]}}